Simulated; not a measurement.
{"formula": "Na3Y2MnO6", "space_group": "C2/m", "property": "magnetic ground state among collinear orders", "method": {"name": "r²SCAN+U (U = 1.7 eV on Mn)", "program": "dft", "known_error": "On oxides and halides with a U in our tests, it told rightly whether a magnet has a net moment or is an antiferromagnet in 158 of 184, missed measured ordered moments by 0.3 μB on average, and gave an order to 10 of 11 that really have none. Its competing phases and elements may have used any of our builds. Put on one zero, their energies agreed within 0.13 meV per atom in nine of ten, but about one magnetic run in fifty ended in another state."}, "notes": ["The moments are spins alone, and a site's is that within a sphere whose radius is about 0.4 of its atom's shortest bond.", "In our tests on oxides, the gap in r²SCAN with a U missed measured ones by 0.5 eV on average, and was about as often too wide as too narrow."], "caution": "Some of these results are doubtful; see the notes after them.", "values": {"magnetic_order": "ferromagnetic", "kind_of_order_is_decided_in_this_method": false, "net_moment_μB_per_formula_unit": 4.0, "magnetisation_T": 0.31, "site_moments_μB": {"Mn": 3.41}, "list_of_orders": [{"order": "spins opposed in none of the Mn–Mn pairs at 5.64 Å, none at 5.71 Å and all at 5.75 Å", "energy_meV_per_magnetic_atom": 0.0}, {"order": "parallel spins", "energy_meV_per_magnetic_atom": 0}, {"order": "spins opposed in all of the Mn–Mn pairs at 5.64 Å, half at 5.71 Å and none at 5.75 Å", "energy_meV_per_magnetic_atom": 0.4}, {"order": "spins opposed in none of the Mn–Mn pairs at 5.64 Å, all at 5.71 Å and all at 5.75 Å", "energy_meV_per_magnetic_atom": 0.6}]}, "structure": {"cell": {"a": 5.641, "b": 9.919, "c": 5.753, "beta": 108.4}, "sites": [["Na", "2a", 0, 0, 0], ["Na", "4g", 0, 0.3399, 0], ["Y", "4h", 0, 0.1695, 0.5], ["Mn", "2d", 0, 0.5, 0.5], ["O", "4i", 0.2702, 0, 0.6928], ["O", "8j", 0.2333, 0.3389, 0.7186]], "relaxed_in": "r²SCAN+U (U = 1.7 eV on Mn)", "starting_structure": "a calculated one from the Alexandria database"}, "ground_state": {"method": "r²SCAN+U", "program": "dft", "energy_above_hull_meV_per_atom": 71}, "notes_on_the_results": {"notes": ["By their coarse meshes of k-points, the list's energies can be several meV off.", "The lowest orders that were compared lie within 1 meV per magnetic atom of each other, so in this method the crystal would order only below about 10 K, if at all, unless other pairs of spins couple more strongly.", "The magnetic order is undecided, since the lowest states are too close to rank with confidence. One of them has opposed spins and no net moment, and the values are for another.", "This is the lowest state found from six collinear starts. The list's distances and energies, per Mn, are from rougher runs with fewer k-points, on the structure relaxed from parallel spins. With the full k-points, and relaxed only where that promised a gain, the best other state lies within 0.1 meV per Mn of it. The gap depends on the order: in r²SCAN+U and on the same k-points, another state, with opposed spins and no net moment, has a gap that is 0.17 eV wider. The list leaves out further states, from +0.7 up.", "The electrons with a U may settle in several states, and this is the lowest that a search found in this cell."]}}